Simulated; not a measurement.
{"fragment": "Cu(CH3)", "formula": "CuCH3", "face": "Cu(111)", "about": "Part of a network of reactions for the thermal atomic layer deposition of Cu on itself. The slab was cut from the crystal at rev-vdW-DF2's lattice (a = 3.608 Å), and is 6.2 Å thick, with its lowest 50% of atoms held. In rev-vdW-DF2's tests of this slab with Cl, CO and an adatom, a finer k-mesh than the energies' moved an energy of adsorption by up to 0.02 eV (1.4%), a wider cell (where the site was the same) by 0.03 eV (2.2%), and more held layers by 0.04 eV (3.0%), where the percentages are of those energies' mean size.", "method": "Plane-wave PAW DFT. rev-vdW-DF2 made the structures and vibrations, from starts that learned potentials proposed, and r²SCAN+rVV10, optB88-vdW and RPBE are single points on those structures. optB88-vdW is close kin to rev-vdW-DF2, so their agreement shows little, and RPBE has no dispersion, so it binds large fragments too weakly. A star marks what is adsorbed. Each fragment is alone in its cell on a clean face, where a film that grows is crowded and rough. Energies are electronic, with no zero-point energy unless they say so. The slab is Cu64, with its lowest 32 atoms held, in a cell of 0.90 nm² by 22.5 Å, with a dipole correction. Its k-mesh is 2×2 shifted for structures and 4×4 shifted for energies, which are extrapolated from a Gaussian smearing of 0.2 eV. Each energy had a search for lower electronic states. rev-vdW-DF2's also tested for a magnet, and the other methods have spin only where it found one. Free molecules and solids were relaxed in rev-vdW-DF2 too, in cells and meshes of their own, and each method has one cutoff for them and the slab. Atoms count as bonded within 1.22 times the sum of their covalent radii plus 0.1 Å, and hollows of different stacking aren't told apart. Wavenumbers are with the slab held still, so by the reduced mass the stretch of a bond to one of its atoms is too low, by up to about half where that atom is much the lighter.", "search": "The learned potential PET-MAD relaxed 40 starts, which were made by docking it at random sites. It then tried 16 changes to the lowest. Another learned potential relaxed 96 more starts. DFT relaxed 5 of the proposed structures.", "known_errors": ["Against 9 binding energies of H, O and small molecules on Ru, Rh and Ir, derived from measurements, the mean absolute error was 0.33 eV (29% of the mean size) in rev-vdW-DF2, 0.49 (43%) in r²SCAN+rVV10, 0.33 (29%) in optB88-vdW and 0.29 (25%) in RPBE. In rev-vdW-DF2, all of them were too strong. RPBE's error is mostly that of NH₃ and two alkanes, which it binds too weakly or not at all. In rev-vdW-DF2, 7 differences between them of over 0.2 eV (0.61 on average) were 25% off, and 100% had the right sign. So rev-vdW-DF2 missed our pass mark (0.2 eV and 25%, with differences under 50% off and 85% right in sign). Trends between faces are barely tested. No measured case had a halogen, a precursor or a large ligand, or was on Mo or a compound.", "In all 26 whole reactions that were checked against tabulated enthalpies (of metal halides, carbonyls and RuO₄), all four methods put the way from the gaseous precursor to the film too far uphill, by a mean 1.6 to 1.9 eV a molecule (47% to 57% of the mean size). Their spread doesn't show this error, and how it's shared among the steps is unknown.", "A random 75 early fragments were searched again, about three times as hard and from another seed. In rev-vdW-DF2 that found a state over 0.1 eV lower (3% of a mean formation energy) in 6 of them, by at most 0.8 eV. The larger ones among them had had about 50 to 65 starts on PET-MAD, where later ones have 112."], "formation_energy_eV": {"reaction": "Cu(solid) + CH4(g) → Cu(CH3)* + 0.5 H2(g)", "rev-vdW-DF2": 1.46, "r²SCAN+rVV10": 1.56, "optB88-vdW": 1.4, "RPBE": 1.57, "range": "0.17 eV, 11% of their mean size (0.16 eV without RPBE)", "signs": "agree"}, "in_rev-vdW-DF2": {"bonded": "Cu to 3 Cu", "bonds_to_the_slab_Å": {"Cu1–Cu(s)": [2.42, 2.42, 2.42]}, "own_bonds_Å": {"Cu1–C2": 1.92, "C2–H3": 1.1, "C2–H4": 1.1, "C2–H5": 1.1}, "bader_charge_e": -0.02, "bader_charges_e": {"Cu1": 0.19, "C2": -0.25, "H3": 0.01, "H4": 0.01, "H5": 0.01}, "work_function_eV": {"clean": 5.02, "with_it": 5.1}, "d_band_centre_of_the_bonded_atoms_when_clean_eV": -2.44, "largest_move_of_a_slab_atom_Å": 0.04, "wavenumbers_cm-1": "20i 26 46 86 90 147 517 580 583 1051 1376 1378 2938 3042 3044", "structure_Å": "Cu1 0.00 0.00 1.90; C2 0.09 -0.04 3.81; H3 -0.80 -0.56 4.18; H4 1.01 -0.58 4.09; H5 0.12 1.00 4.16; Cu(s) 0.00 -1.50 -0.01; Cu(s) -1.29 0.75 -0.01; Cu(s) 1.30 0.74 -0.01"}, "run_times": ["a search for a fragment's poses with the learned potential PET-MAD (69 atoms): 246 s on 16 vCPUs (AMD EPYC).", "relaxations with a learned potential, and not DFT (69 atoms): 11 s on one shared H100.", "rev-vdW-DF2 relaxation of a slab, 6 runs (64 to 69 atoms): 33 to 758 s each on 16 vCPUs (AMD EPYC, Intel Xeon).", "rev-vdW-DF2 single point on a slab, with a search for lower electronic states, 3 runs (64 to 69 atoms): 61 to 426 s each on 16 vCPUs (AMD EPYC, Intel Xeon).", "r²SCAN+rVV10 single point on a slab, with a search for lower electronic states, 2 runs (64 to 69 atoms): 156 to 220 s each on 16 vCPUs (AMD EPYC).", "optB88-vdW single point on a slab, with a search for lower electronic states, 2 runs (64 to 69 atoms): 51 to 56 s each on 16 vCPUs (AMD EPYC).", "RPBE single point on a slab, with a search for lower electronic states, 2 runs (64 to 69 atoms): 42 to 57 s each on 16 vCPUs (AMD EPYC).", "rev-vdW-DF2 force constants of an adsorbate by finite differences in the DFT code (69 atoms): 1,311 s on 16 vCPUs (Intel Xeon)."]}